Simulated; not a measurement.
{"formula": "Cs2TlAcBr6", "space_group": "P2_1/c", "property": "orbital make-up of the electronic states", "method": {"name": "r²SCAN+rVV10, with Löwdin's projections of the states", "program": "our DFT code", "known_error": "In our tests on 61 crystals, our DFT code and VASP agreed within 0.05 eV on a centre and 1 point on a share nine times in ten, but another choice of orbitals often changes a share by 10 to 60% of itself, and typically moves a centre by 0.1 eV, or by 0.3 for an early metal's d and 0.7 for a metal's p."}, "notes": ["Our DFT code projects the states on free atoms' orbitals, made orthogonal by Löwdin's method, and our own script averages over energy, so counts and shares are approximate.", "A shell's centre is the mean energy of the middle 80% of its filled states, over all its element's atoms, and its marks are the means around their 10% and 90% points. Its count includes its share of the bonds, so a formally empty shell has one too.", "Energies are from the valence-band top, and states are counted down to −12 eV, or −17 for Cs 5p, Tl 6s, Tl 6p, Ac 6d and Br 4p. A shell may have gaps between its marks, so its centre is a mean and needn't be a level. Weight in a distant band can pull a mark far out, and the centre too.", "The shares of the highest filled and the lowest empty state are means over any states that are degenerate with them. Those within 0.3 eV can differ, since a flatter band nearby can outweigh that state.", "The rest of the states lies in shells that aren't named, such as most elements' outer s, or in no orbital, as between the atoms. Most metals' empty p shells aren't projected on, so their neighbours' counts and shares take in part of that weight.", "The empty d shell of Cs isn't projected on, so the other atoms' shares take in part of that weight.", "The d shell of Ac is wide enough to take in part of the neighbours' states, so its weight in the filled states can be too high.", "The f shell of Ac is empty in the free atom, so its count is mixed in from other states, and its weight in the filled states depends much on the projection.", "These states are calculated without spin–orbit coupling, which would split Br 4p, Cs 5p and Tl 6p.", "The remaining notes are on the crystal's structure and ground state.", "Without spin–orbit coupling, the gap in r²SCAN+rVV10 of a halide of Tl or Pb is typically about 10% too narrow.", "With spin–orbit coupling a gap in r²SCAN+rVV10 is usually too narrow, so it needn't be nearer the real one than the gap without."], "values": {"filled_shells": {"Cs 5p": {"electrons_per_atom": 6.0, "centre_eV": -6.94, "lower_mark_eV": -7.0, "upper_mark_eV": -6.9}, "Tl 6s": {"electrons_per_atom": 1.9, "centre_eV": -3.21, "lower_mark_eV": -4.3, "upper_mark_eV": -0.2}, "Tl 6p": {"electrons_per_atom": 0.8, "centre_eV": null, "lower_mark_eV": null, "upper_mark_eV": -1.4}, "Ac 6d": {"electrons_per_atom": 1.7, "centre_eV": null, "lower_mark_eV": null, "upper_mark_eV": -1.3}, "Ac 5f": {"electrons_per_atom": 0.4, "centre_eV": -1.2, "lower_mark_eV": -2.1, "upper_mark_eV": -0.7}, "Br 4p": {"electrons_per_atom": 5.5, "centre_eV": -1.39, "lower_mark_eV": -2.3, "upper_mark_eV": -0.8}}, "shares_within_0.3_eV_of_the_valence_band_top_percent": {"Br 4p": 66, "Tl 6s": 27, "Ac 6d": 2, "Ac 5f": 2, "the rest": 3}, "shares_within_0.3_eV_of_the_conduction_band_bottom_percent": {"Tl 6p": 43, "Ac 6d": 34, "Br 4p": 4, "Ac 5f": 1, "the rest": 19}, "shares_of_the_highest_filled_state_percent": {"Br 4p": 67, "Tl 6s": 28, "Ac 5f": 3, "the rest": 2}, "shares_of_the_lowest_empty_state_percent": {"Tl 6p": 40, "Ac 6d": 37, "Br 4p": 1, "the rest": 21}}, "structure": {"cell": {"a": 7.842, "b": 8.976, "c": 14.06, "beta": 121.71}, "sites": [["Cs", "4e", 0.2089, 0.0907, 0.7528], ["Tl", "2a", 0, 0, 0], ["Ac", "2d", 0.5, 0, 0.5], ["Br", "4e", 0.1316, 0.1727, 0.4537], ["Br", "4e", 0.2842, 0.7038, 0.4482], ["Br", "4e", 0.3616, 0.0298, 0.2562]], "relaxed_in": "r²SCAN+rVV10", "starting_structure": "a calculated one from the Alexandria database"}, "ground_state": {"method": "r²SCAN+rVV10", "program": "our DFT code", "energy_above_hull_meV_per_atom": 59, "magnetic_order": "none"}, "notes_on_the_results": {"notes": ["Part of Tl 6p lies far down, among the s bands, which pull its lower mark down to −13.7 eV, and can pull its centre too, which comes out at −3.90 eV, so neither is given as a value.", "Part of Ac 6d lies far down, among the s bands, which pull its lower mark down to −13.7 eV, and can pull its centre too, which comes out at −3.60 eV, so neither is given as a value.", "The highest energy at which Cs 5p holds most of the states is −6.84 eV, and the next band begins 2.45 eV above that."]}, "run_times": {"this_property": ["Our DFT code, r²SCAN+rVV10 single point with density of states (20 atoms, 36 k-points, 245-point k-mesh for the density of states): 52 s on 16 vCPUs (AMD EPYC)."]}}